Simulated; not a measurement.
{"material": "amorphous SiO₂/largely crystalline HfO₂ with an oxide layer of 75% B and 25% Li", "family": "dipole layers between amorphous silica and largely crystalline hafnia", "design": {"dopant": "Li", "codopant": "B", "share": 75}, "added_cations_1e14_per_cm2": {"B": 5.44, "Li": 1.81}, "method": "Learned potentials made this structure. NEP89 quenched the two films, and PET-MAD relaxed them, and then, with every mass set to 25 u, melted the middle of the stack at 5000 K, held it at 3200 K for 4.5 ps, cooled it to 1400 K in 9 ps and then to 100 K, and relaxed it. r²SCAN at 500 eV (PAW, Γ point, dipole correction) then relaxed it for up to 12 steps, towards 0.12 eV/Å. Atoms tagged 0 stayed where the potentials put them, and those tagged 2 moved as one body. The undoped stacks' and crystalline oxides' values were calculated beforehand in the DFT code, with the same PAW files. A threshold shift is the vacuum step of a blank, which is the same stack with a layer of HfO₂, less this stack's.", "check_against_measurements": "This method missed its check: for six elements, differences between mean shifts were 0.32 V off, where 0.25 was allowed and predicting no change gives 0.44. That supports a large change's direction, and not its size. The other quantities are unchecked. No measured shift was compared for B. No measured shift was compared for Li.", "limits": "There is no silicon channel, gate metal or fixed charge, and the layer was put at the interface by hand. The potentials have no explicit long-range electrostatics. PET-MAD's energies favour large dipoles more than r²SCAN's do, so it probably exaggerates differences between layers. The slab's free faces can set its gap. The melt's height is fixed by an assumed volume for each oxide, which the added thickness mostly repeats.", "note": "This is one small glass. Its step scatters from glass to glass by 0.6 to 1.2 V, depending on the layer, so only the mean of many is a prediction. A state's shares are as the DFT code divides it among the atoms, and another division would give other shares.", "zero_of_the_shifts": "The blank only adds HfO₂ to HfO₂, which should shift nothing, yet its vacuum step lies 0.26 ± 0.05 V from that of the stack with no layer, for an unknown cause. So the zero of these shifts is unsure by about that much, and those from the blank were mostly more negative than the measured ones.", "threshold_shift_of_all_cells_V": {"mean": -0.619, "standard_error": 0.096, "cells": 128, "mean_from_the_stack_with_no_layer": -0.355}, "r2SCAN": {"vacuum_step_hafnia_less_silica_eV": -0.02, "slab_gap_eV": 4.195, "highest_filled_state_shares": {"Si": 0.0, "O": 0.95, "Hf": 0.05, "Li": 0.0, "B": 0.0}, "lowest_empty_state_shares": {"Si": 0.0, "O": 0.37, "Hf": 0.62, "Li": 0.0, "B": 0.01}, "threshold_shift_V": -0.831, "largest_force_left_eV_per_angstrom": 0.079, "dopants": {"B": {"effective_coordination_number": 2.98, "oxygen_bond_angstrom": 1.382, "share_of_its_oxygens_on_Si": 0.0, "share_of_its_oxygens_on_Hf": 0.88}, "Li": {"effective_coordination_number": 2.91, "oxygen_bond_angstrom": 1.972, "share_of_its_oxygens_on_Si": 0.17, "share_of_its_oxygens_on_Hf": 0.83}}, "Si_O_Si_bridges": 48, "oxygens_on_one_Si": 0, "O_O_bonds": 0}, "structure_from_the_learned_potentials": {"cell_angstrom": [10.5, 10.5, 28.0], "elements": "Si O Si O O O O O O Si O O O O Si Si O Si O Si O O O O Si O Si Si O O Si O O Si Si Si O O O Si O Si O O O Si Si Si Si O O O O O O O O O O O Si Si O O Si O O Si O O O O O O O Hf Hf O O Hf O O O Hf O O Hf O Hf O O Hf O Hf O O Hf Hf O O Hf O O Hf O O O O Hf Hf Hf O O O O O Hf O Hf O O O O O O O O Hf Hf O O O Hf Hf Hf O O O O O O Hf Hf O Li O B O O O Li B O O O B B O B O O B", "tags": "000101000011010100011110011110011111011001010010000110010001110111100011112121111121212121212111112212112121222211122122222112111221221212221222111111111111111111", "positions_angstrom": [[9.522, 5.212, 6.223], [1.116, 10.161, 7.434], [8.882, 2.516, 6.216], [1.551, 9.834, 11.558], [2.77, 6.05, 5.39], [8.261, 2.947, 12.252], [8.828, 3.955, 5.439], [6.67, 3.954, 8.789], [2.35, 8.626, 5.508], [1.227, 9.735, 5.844], [0.461, 7.593, 12.27], [9.207, 5.496, 12.281], [7.623, 1.512, 5.949], [4.602, 8.332, 9.836], [9.323, 7.994, 6.163], [3.401, 4.423, 8.961], [2.025, 3.406, 5.128], [4.542, 7.228, 8.674], [2.175, 1.933, 7.179], [2.691, 0.387, 10.976], [8.616, 1.205, 10.31], [0.777, 1.876, 9.332], [2.357, 1.906, 11.396], [5.944, 7.46, 7.855], [6.15, 8.318, 6.475], [4.084, 10.297, 11.539], [9.458, 7.042, 11.829], [10.282, 8.029, 9.211], [2.758, 0.278, 9.352], [8.635, 5.38, 7.591], [1.447, 2.0, 5.722], [7.39, 9.399, 10.294], [6.24, 2.124, 10.731], [7.255, 9.218, 11.92], [9.277, 4.045, 11.546], [1.354, 2.864, 10.517], [1.71, 0.561, 5.001], [4.285, 3.111, 9.292], [5.814, 8.519, 12.208], [3.375, 7.465, 5.959], [9.518, 6.581, 5.38], [7.593, 1.641, 11.502], [7.717, 8.217, 6.055], [4.25, 5.765, 9.328], [3.365, 7.484, 7.584], [2.111, 4.739, 6.104], [1.639, 8.2, 11.319], [8.258, 4.146, 8.566], [6.875, 0.624, 7.115], [3.033, 4.495, 7.4], [9.944, 7.774, 7.669], [5.018, 1.316, 15.65], [0.254, 3.398, 11.562], [5.924, 9.937, 6.567], [8.842, 2.826, 7.814], [9.92, 9.567, 9.581], [4.935, 7.755, 5.504], [0.576, 4.932, 6.603], [10.242, 9.147, 5.474], [1.325, 7.838, 9.761], [8.493, 10.301, 9.509], [5.816, 2.654, 9.246], [5.98, 1.523, 8.108], [9.418, 7.062, 10.194], [4.44, 8.711, 11.387], [8.91, 4.283, 10.008], [8.397, 8.148, 12.366], [1.67, 0.915, 8.331], [10.326, 1.927, 5.844], [8.086, 10.448, 7.96], [2.082, 4.178, 9.886], [3.131, 7.824, 11.848], [8.772, 9.06, 18.963], [8.859, 6.708, 14.928], [1.431, 4.652, 22.995], [10.207, 10.464, 18.446], [8.436, 6.097, 21.465], [3.295, 7.209, 17.677], [6.851, 0.464, 16.956], [10.15, 7.405, 18.834], [8.123, 3.969, 18.416], [1.062, 8.924, 18.829], [6.679, 2.261, 20.989], [9.65, 2.955, 19.065], [1.424, 2.208, 22.932], [1.374, 1.044, 19.37], [3.18, 3.504, 22.571], [10.08, 1.881, 17.457], [6.681, 3.511, 22.575], [9.201, 4.286, 16.33], [4.934, 9.902, 22.991], [3.233, 1.717, 18.743], [10.178, 7.504, 20.974], [3.21, 8.625, 18.919], [8.542, 1.03, 19.345], [7.456, 9.132, 14.727], [7.091, 7.391, 15.622], [6.555, 6.876, 18.81], [6.684, 10.231, 21.178], [8.437, 9.909, 22.989], [6.738, 10.086, 18.747], [3.184, 4.975, 21.179], [9.854, 9.923, 16.584], [0.798, 3.31, 16.534], [10.18, 10.23, 21.168], [1.381, 6.273, 19.39], [3.179, 2.254, 20.983], [3.717, 3.562, 18.469], [4.934, 0.845, 21.469], [10.184, 8.758, 22.557], [1.432, 0.842, 21.456], [10.172, 2.258, 20.978], [1.777, 0.594, 14.403], [0.234, 2.462, 14.742], [8.434, 6.381, 19.396], [8.432, 2.216, 22.941], [4.934, 6.093, 21.468], [2.33, 1.973, 16.766], [3.185, 8.756, 22.561], [6.694, 7.509, 20.983], [3.187, 7.502, 20.979], [3.186, 10.227, 21.171], [4.928, 4.654, 22.999], [6.871, 8.288, 17.387], [5.284, 8.71, 19.182], [1.433, 7.461, 22.927], [5.053, 0.866, 19.324], [2.915, 5.344, 18.422], [8.568, 0.076, 15.282], [8.443, 7.465, 22.94], [6.683, 4.981, 21.186], [3.278, 10.252, 17.695], [8.432, 0.849, 21.463], [1.433, 6.088, 21.461], [3.294, 0.339, 15.766], [4.927, 2.211, 22.945], [0.819, 3.899, 18.482], [4.939, 7.462, 22.938], [8.433, 4.659, 22.996], [10.182, 4.975, 21.175], [4.867, 5.941, 19.319], [6.689, 8.759, 22.567], [10.179, 3.505, 22.567], [1.435, 9.902, 22.982], [0.882, 9.569, 13.522], [7.368, 1.776, 15.146], [6.342, 1.265, 15.92], [5.206, 7.092, 15.076], [3.722, 8.986, 15.158], [0.628, 6.006, 14.966], [8.701, 3.2, 14.822], [3.954, 7.631, 15.102], [2.185, 5.014, 16.432], [10.003, 0.377, 13.886], [7.362, 0.3, 12.431], [9.987, 6.477, 15.639], [1.919, 5.99, 15.46], [2.833, 6.815, 14.927], [8.212, 4.658, 17.224], [7.269, 5.705, 17.042], [10.127, 6.853, 16.958], [0.538, 1.196, 14.335]]}, "structure_after_r2SCAN": {"cell_angstrom": [10.5, 10.5, 28.0], "elements": "Si O Si O O O O O O Si O O O O Si Si O Si O Si O O O O Si O Si Si O O Si O O Si Si Si O O O Si O Si O O O Si Si Si Si O O O O O O O O O O O Si Si O O Si O O Si O O O O O O O Hf Hf O O Hf O O O Hf O O Hf O Hf O O Hf O Hf O O Hf Hf O O Hf O O Hf O O O O Hf Hf Hf O O O O O Hf O Hf O O O O O O O O Hf Hf O O O Hf Hf Hf O O O O O O Hf Hf O Li O B O O O Li B O O O B B O B O O B", "tags": "000101000011010100011110011110011111011001010010000110010001110111100011112121111121212121212111112212112121222211122122222112111221221212221222111111111111111111", "positions_angstrom": [[9.522, 5.212, 6.223], [1.116, 10.161, 7.434], [8.882, 2.516, 6.216], [1.529, 9.86, 11.562], [2.77, 6.05, 5.39], [8.206, 2.981, 12.216], [8.828, 3.955, 5.439], [6.67, 3.954, 8.789], [2.35, 8.626, 5.508], [1.227, 9.735, 5.844], [0.429, 7.589, 12.256], [9.174, 5.514, 12.264], [7.623, 1.512, 5.949], [4.585, 8.333, 9.828], [9.323, 7.994, 6.163], [3.388, 4.427, 8.964], [2.025, 3.406, 5.128], [4.542, 7.228, 8.674], [2.175, 1.933, 7.179], [2.686, 0.395, 10.973], [8.584, 1.218, 10.306], [0.77, 1.877, 9.322], [2.361, 1.919, 11.375], [5.944, 7.46, 7.855], [6.15, 8.318, 6.475], [4.075, 10.294, 11.527], [9.426, 7.063, 11.823], [10.266, 8.041, 9.221], [2.757, 0.279, 9.347], [8.635, 5.38, 7.591], [1.447, 2.0, 5.722], [7.359, 9.416, 10.303], [6.197, 2.129, 10.718], [7.22, 9.236, 11.94], [9.257, 4.057, 11.546], [1.338, 2.866, 10.514], [1.71, 0.561, 5.001], [4.27, 3.113, 9.265], [5.794, 8.492, 12.188], [3.375, 7.465, 5.959], [9.518, 6.581, 5.38], [7.551, 1.662, 11.49], [7.717, 8.217, 6.055], [4.244, 5.766, 9.326], [3.365, 7.484, 7.584], [2.111, 4.739, 6.104], [1.612, 8.216, 11.344], [8.258, 4.146, 8.566], [6.875, 0.624, 7.115], [3.033, 4.495, 7.4], [9.944, 7.774, 7.669], [4.608, 1.579, 15.554], [0.229, 3.39, 11.56], [5.924, 9.937, 6.567], [8.842, 2.826, 7.814], [9.902, 9.58, 9.583], [4.935, 7.755, 5.504], [0.576, 4.932, 6.603], [10.242, 9.147, 5.474], [1.305, 7.862, 9.774], [8.469, 10.305, 9.521], [5.801, 2.661, 9.236], [5.98, 1.523, 8.108], [9.38, 7.079, 10.184], [4.419, 8.705, 11.384], [8.927, 4.292, 9.996], [8.401, 8.201, 12.359], [1.67, 0.915, 8.331], [10.326, 1.927, 5.844], [8.086, 10.448, 7.96], [2.063, 4.184, 9.879], [3.107, 7.83, 11.842], [8.318, 9.316, 18.855], [8.327, 6.786, 14.873], [0.968, 4.914, 22.923], [9.758, 10.721, 18.373], [7.973, 6.359, 21.393], [2.874, 7.525, 17.628], [6.455, 0.71, 16.831], [9.698, 7.649, 18.754], [7.524, 4.197, 18.392], [0.606, 9.181, 18.737], [6.216, 2.523, 20.917], [9.096, 3.214, 19.004], [0.961, 2.47, 22.861], [0.925, 1.292, 19.3], [2.716, 3.766, 22.5], [9.607, 2.138, 17.419], [6.218, 3.773, 22.504], [8.678, 4.522, 16.351], [4.471, 10.165, 22.92], [2.773, 2.002, 18.692], [9.714, 7.766, 20.902], [2.761, 8.942, 18.861], [8.046, 1.274, 19.27], [7.144, 9.272, 14.614], [6.59, 7.594, 15.56], [6.106, 7.172, 18.754], [6.221, 10.493, 21.107], [7.973, 10.171, 22.918], [6.285, 10.388, 18.66], [2.721, 5.237, 21.108], [9.446, 10.197, 16.497], [0.328, 3.594, 16.526], [9.717, 10.492, 21.096], [0.932, 6.53, 19.311], [2.715, 2.516, 20.912], [3.239, 3.844, 18.412], [4.471, 1.108, 21.398], [9.72, 9.02, 22.486], [0.968, 1.104, 21.385], [9.709, 2.52, 20.906], [1.405, 1.003, 14.301], [-0.275, 2.73, 14.726], [7.985, 6.636, 19.317], [7.969, 2.478, 22.869], [4.471, 6.356, 21.396], [1.867, 2.262, 16.722], [2.722, 9.018, 22.49], [6.231, 7.771, 20.911], [2.724, 7.764, 20.907], [2.722, 10.489, 21.099], [4.465, 4.917, 22.928], [6.397, 8.543, 17.282], [4.846, 8.995, 19.115], [0.97, 7.723, 22.855], [4.605, 1.144, 19.24], [2.527, 5.66, 18.398], [8.176, 0.287, 15.166], [7.98, 7.727, 22.868], [6.22, 5.244, 21.114], [2.849, 10.551, 17.618], [7.968, 1.112, 21.391], [0.97, 6.351, 21.389], [2.858, 0.666, 15.706], [4.463, 2.474, 22.874], [0.246, 4.171, 18.444], [4.476, 7.724, 22.866], [7.97, 4.921, 22.925], [9.719, 5.238, 21.104], [4.43, 6.217, 19.257], [6.226, 9.021, 22.496], [9.716, 3.767, 22.496], [0.971, 10.165, 22.91], [0.676, 9.936, 13.439], [6.956, 1.982, 14.987], [5.94, 1.498, 15.792], [4.667, 7.41, 15.019], [3.18, 9.301, 15.059], [0.123, 6.084, 14.977], [8.255, 3.443, 14.836], [3.406, 7.939, 15.062], [1.764, 5.294, 16.441], [9.66, 0.609, 13.805], [7.283, 0.332, 12.416], [9.463, 6.619, 15.592], [1.424, 6.228, 15.464], [2.257, 7.141, 14.927], [7.663, 4.893, 17.212], [6.74, 5.952, 16.999], [9.616, 7.121, 16.867], [0.12, 1.504, 14.279]]}, "run_times": ["melt and quench of 2 cells with the learned potential PET-MAD, 64 runs (162 atoms): 2,270 to 5,914 s each on 4 vCPUs (AMD EPYC, Intel Xeon).", "r²SCAN relaxation, 128 runs (162 atoms): 100 to 643 s each on 16 vCPUs (AMD EPYC, Intel Xeon).", "HSE06 single point, 4 runs (162 atoms): 391 to 588 s each on 16 vCPUs (AMD EPYC)."]}